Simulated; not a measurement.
{"formula": "RaSrP6", "space_group": "Cm", "property": "spin–orbit splittings at the band edges", "method": {"name": "r²SCAN with spin–orbit coupling", "program": "dft", "known_error": "In our tests on 11 semiconductors with no atom heavier than tellurium, r²SCAN's split-off energies were typically 5% under the measured ones (in Carrier and Wei, arXiv:cond-mat/0403409), while its gaps are usually too narrow, and its spin splittings have had only one test against measurement (Sakano et al., arXiv:1205.3005)."}, "notes": ["The bands, and so the gap, were made self-consistent with spin–orbit coupling, with no atom moved.", "Coordinates of k are in the reciprocal axes of the conventional cell.", "The remaining notes are on the crystal's structure and ground state.", "Nearly all the compounds of Ra from which the hull is built are copies of like elements' compounds, so a missing competing phase is likelier than usual."], "caution": "Some of these results are doubtful; see the notes after them.", "values": {"r²SCAN_gap_without_the_coupling_eV": 0.24, "r²SCAN_gap_with_the_coupling_eV": 0.24, "valence_top_at": "near k = (0.01, 0, −0.1)", "conduction_bottom_at": "zone-boundary point k = (0, 0, 0.5)", "valence_spin_splitting_meV": 7, "valence_spin_splitting_coefficient_α_eV_Å": "under 0.05", "conduction_spin_splitting_meV": 0, "conduction_spin_splitting_coefficient_α_eV_Å": 0.07}, "structure": {"cell": {"a": 9.65, "b": 7.433, "c": 5.941, "beta": 113.46}, "sites": [["Ra", "2a", 0, 0, 0], ["Sr", "2a", 0.323, 0, 0.6995], ["P", "2a", 0.6407, 0, 0.5357], ["P", "2a", 0.6811, 0, 0.1824], ["P", "4b", 0.0216, 0.2504, 0.5338], ["P", "4b", 0.304, 0.246, 0.1998]], "relaxed_in": "r²SCAN", "starting_structure": "a guess, made by putting other elements into another crystal's structure, with its cell estimated from like compounds, by learned potentials and a fit to DFT's volumes"}, "ground_state": {"method": "r²SCAN", "program": "dft", "energy_above_hull_meV_per_atom": 54, "magnetic_order": "none"}, "notes_on_the_results": {"notes": ["r²SCAN's gap with the coupling, 0.24 eV, is well under HSE06's with spin–orbit coupling, 0.60, which can make the spin splittings many times too large.", "Without the coupling, neither edge is a threefold level that lies clear of the other bands, so no split-off energy is given.", "Spins at the valence edge: the band's two branches lie 6.8 meV apart. The edge lies 0.117 Å⁻¹ from Γ, where time reversal makes them meet, and 4.0 meV higher than the band there. Near Γ they have no splitting that is linear in k, or one with a coefficient under 0.05 eV Å. The fit gives about 0.037, which is too small to be resolved here.", "Spins at the conduction edge: the band's two branches lie within 1 meV of each other. Near the zone-boundary point k = (0, 0, 0.5) they part by 2αk, with a linear coefficient α of 0.07 eV Å along [0 1 0], under 0.05 along [1 0 −2], and next to nothing at right angles to both. The spins mix Rashba's pattern with Dresselhaus's. Their component along any one axis makes up at most 81% of their squared length, with each direction of k weighted by its splitting squared. Rashba's pattern makes up 20% of the spins' squared length, with the same weights.", "The remaining notes are on the crystal's structure and ground state.", "In r²SCAN, a gap as narrow as this crystal's is often half the real one, or less."]}, "run_times": {"this_property": ["r²SCAN+SOC single point with band energies (8 atoms, 80 k-points, with a search for the band edges over many further k-points): 2.1 min on 16 vCPUs (Intel Xeon)."]}}